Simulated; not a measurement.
{"step": "CHCCHC* → CCHC* + CH*", "face": "Ni(111)", "about": "Part of a network of reactions for the thermal atomic layer deposition of Ni on itself. The slab was cut from the crystal at rev-vdW-DF2's lattice (a = 3.497 Å), and is 6.1 Å thick, with its lowest 50% of atoms held. It's a magnet in rev-vdW-DF2, with up to 0.7 μB on an atom, and the learned potentials that proposed its structures take no spin. In rev-vdW-DF2's tests of this slab with Cl, CO and an adatom, a finer k-mesh than the energies' moved an energy of adsorption by up to 0.01 eV (0.8%), a wider cell (where the site was the same) by 0.007 eV (0.4%), and more held layers by 0.01 eV (0.6%), where the percentages are of those energies' mean size. r²SCAN+rVV10 makes the clean slab a stronger magnet than rev-vdW-DF2 does (0.81 μB an atom against 0.65), and can stand apart on it: counted from CH₄ and H₂, it puts a C atom 0.48 eV higher, against at most 0.13 on the pure metals without spin.", "method": "Plane-wave PAW DFT in our DFT code. rev-vdW-DF2 made the structures and vibrations, from starts that learned potentials proposed, and r²SCAN+rVV10, optB88-vdW and RPBE are single points on those structures. optB88-vdW is close kin to rev-vdW-DF2, so their agreement shows little, and RPBE has no dispersion, so it binds large fragments too weakly. A star marks what is adsorbed. Each fragment is alone in its cell on a clean face, where a film that grows is crowded and rough. Energies are electronic, with no zero-point energy unless they say so. The slab is Ni64, with its lowest 32 atoms held, in a cell of 0.85 nm² by 22.5 Å, with a dipole correction. Its k-mesh is 2×2 shifted for structures and 3×3 shifted for energies, which are extrapolated from a Gaussian smearing of 0.2 eV. Each energy had a search for lower electronic states. rev-vdW-DF2's also tested for a magnet, and the other methods have spin only where it found one. Wavenumbers are with the slab held still, so by the reduced mass the stretch of a bond to one of its atoms is too low, by up to about half where that atom is much the lighter. Reactants and products are each at their lowest found, and apart, from runs that aren't among those timed here. Atoms count as bonded within 1.22 times the sum of their covalent radii plus 0.1 Å, and hollows of different stacking aren't told apart.", "search": "The learned potential PET-MAD began 18 scans and 40 guesses with the bonds half made, and refined the lowest, which it also tried at 24 other places. Another learned potential climbed from 32 copies of the lowest tops. DFT tried 2 of the lowest paths, and a lower one may exist. Moves between sites and conformers are taken to be faster than the step. One calculator jumped between all these structures, which is the likely cause of any warning on its trajectory's energy.", "known_errors": ["Against 15 barriers of small molecules on Ru, Rh, Ir and NiAl, derived from measurements (three are those of functionals that match molecular beams, one of them RPBE), the mean absolute error was 0.41 eV (46% of the mean size) in rev-vdW-DF2, 0.50 (55%) in r²SCAN+rVV10, 0.35 (39%) in optB88-vdW and 0.16 (18%) in RPBE. On average rev-vdW-DF2 put the 7 from the gas 0.56 eV (77%) too low, the 5 splittings on the surface 0.29 eV (31%) too low and the 3 recombinations 0.28 eV (22%) too high. In rev-vdW-DF2, 29 differences between them of over 0.2 eV (0.87 on average) were 58% off, and 86% had the right sign. So rev-vdW-DF2 missed our pass mark (0.2 eV and 25%, with differences under 50% off and 85% right in sign). RPBE met it. Trends between faces are barely tested. No measured case had a halogen, a precursor or a large ligand, or was on Mo or a silicide.", "A random 162 steps were searched again on PET-MAD alone, about three times as hard and from another seed. In rev-vdW-DF2 its top was over 0.1 eV lower (about 14% of a typical barrier) in 24, and that much higher in 11. Only 10 of the lower ones were converged saddles that lead to the products, and those were at most 0.5 eV lower.", "As a test of the program alone, VASP made r²SCAN+rVV10 single points on the same structures for 1099 steps of smaller fragments without spin. Its barriers differed from our DFT code's by a mean 0.004 eV (0.6% of their mean size), and by at most 0.03."], "outcome": "The top is a saddle that was converged on DFT's forces, with a negative curvature along its mode. DFT relaxations from its two sides gave the structures before and after it. Those could stop at 0.05 eV/Å, so either may be a shelf and no true minimum.", "top_above_the_reactants_eV": {"rev-vdW-DF2": 1.27, "r²SCAN+rVV10": 1.41, "optB88-vdW": 1.27, "RPBE": 1.29, "range": "0.14 eV, 11% of their mean size (0.14 eV without RPBE)"}, "reaction_energy_eV": {"rev-vdW-DF2": 0.42, "r²SCAN+rVV10": 0.58, "optB88-vdW": 0.39, "RPBE": 0.42, "range": "0.19 eV, 42% of their mean size (0.19 eV without RPBE)", "signs": "agree"}, "rates": {"about": "By transition-state theory, at kT/h over the highest in free energy of the top and the two sides, with no tunnelling, diffusion or count of equivalent paths. Where two fragments meet, a constant is per site, and is to be multiplied by both coverages. The adsorbate's atoms vibrate harmonically on a rigid slab, with imaginary modes and those under 50 cm⁻¹ raised to that, which understates the entropy of what is loosely bound.", "°C": [200, 300, 400], "forward": {"rev-vdW-DF2_zero_point_change_to_the_top_eV": -0.06, "rev-vdW-DF2_prefactor_over_the_top_at_300_°C_per_s": "5.5e+12", "log10_rate_constant_per_s": {"rev-vdW-DF2": [-0.2, 2.1, 3.7], "r²SCAN+rVV10": [-1.7, 0.9, 2.7], "optB88-vdW": [-0.1, 2.1, 3.7], "RPBE": [-0.4, 1.9, 3.6], "range": [1.6, 1.2, 1.0], "range_without_RPBE": [1.6, 1.2, 1.0]}}, "backward": {"rev-vdW-DF2_zero_point_change_to_the_top_eV": -0.02, "rev-vdW-DF2_prefactor_over_the_top_at_300_°C_per_s": "8.5e+12", "log10_rate_constant_per_s": {"rev-vdW-DF2": [4.1, 5.7, 6.8], "r²SCAN+rVV10": [4.2, 5.8, 6.9], "optB88-vdW": [3.7, 5.4, 6.5], "RPBE": [3.8, 5.5, 6.6], "range": [0.5, 0.4, 0.4], "range_without_RPBE": [0.5, 0.4, 0.4]}}}, "in_rev-vdW-DF2": {"apart": {"CHCCHC*": "C to 3 Ni (×3); C to 1 Ni", "CH*": "C to 3 Ni", "CCHC*": "C to 3 Ni (×2); C to 1 Ni"}, "along_the_path": {"before": {"eV_against_the_top_on_the_structures_mesh": -1.26, "parting_C4–C5_Å": 1.38, "bonded": "C to 3 Ni (×3); C to 1 Ni"}, "top": {"eV_against_the_top_on_the_structures_mesh": 0.0, "parting_C4–C5_Å": 1.93, "bonded": "C to 3 Ni (×3); C to 1 Ni"}, "after": {"eV_against_the_top_on_the_structures_mesh": -0.59, "parting_C4–C5_Å": 2.81, "bonded": "C to 3 Ni (×3); C to 1 Ni"}}, "at_the_top": {"bonds_to_the_slab_Å": {"C1–Ni(s)": [1.83, 1.89, 1.92], "C2–Ni(s)": [2.05], "C4–Ni(s)": [1.87, 1.88, 2.05], "C5–Ni(s)": [1.85, 1.86, 2.04]}, "own_bonds_Å": {"C1–C2": 1.43, "C2–H3": 1.1, "C2–C4": 1.45, "C4–C5": 1.93, "C5–H6": 1.1}, "bader_charge_e": -1.08, "bader_charges_e": {"C1": -0.42, "C2": -0.06, "H3": 0.08, "C4": -0.36, "C5": -0.41, "H6": 0.1}, "work_function_eV": {"clean": 5.33, "with_it": 4.87}, "d_band_centre_of_the_bonded_atoms_when_clean_eV": -1.46, "moment_of_the_cell_μB": {"clean": 41.45, "with_it": 38.09}, "largest_move_of_a_slab_atom_Å": 0.21, "wavenumbers_cm-1": "459i 235 293 380 427 447 487 495 586 597 659 791 848 1041 1140 1193 3021 3032", "structure_Å": "C1 0.00 0.00 1.25; C2 0.32 -1.20 1.97; H3 -0.26 -1.57 2.83; C4 1.29 -2.01 1.26; C5 3.21 -2.13 1.28; H6 3.37 -2.10 2.36; Ni(s) 1.08 0.87 0.05; Ni(s) -0.22 -1.45 0.00; Ni(s) -1.37 0.77 0.21; Ni(s) 2.33 -1.23 -0.08; Ni(s) 1.11 -3.51 0.15; Ni(s) 3.56 -3.52 0.10; Ni(s) 4.72 -1.37 0.15"}}, "run_times": ["a search for a fragment's poses with the learned potential PET-MAD (70 atoms): 425 s on 16 vCPUs (AMD EPYC).", "a search for a step's saddles with the learned potential PET-MAD (70 atoms): 561 s on 16 vCPUs (Intel Xeon).", "rev-vdW-DF2 search for a saddle and its ends in our DFT code, with the learned potential PET-MAD choosing the steps (70 atoms): 949 s on 16 vCPUs (Intel Xeon).", "rev-vdW-DF2 relaxation of a slab in our DFT code (64 atoms): 78 s on 16 vCPUs (AMD EPYC).", "rev-vdW-DF2 single point on a slab in our DFT code, with a search for lower electronic states, 3 runs (64 to 70 atoms): 145 to 281 s each on 16 vCPUs (AMD EPYC, Intel Xeon).", "r²SCAN+rVV10 single point on a slab in our DFT code, with a search for lower electronic states, 2 runs (64 to 70 atoms): 550 to 700 s each on 16 vCPUs (Intel Xeon).", "optB88-vdW single point on a slab in our DFT code, with a search for lower electronic states, 2 runs (64 to 70 atoms): 158 to 323 s each on 16 vCPUs (AMD EPYC, Intel Xeon).", "RPBE single point on a slab in our DFT code, with a search for lower electronic states, 2 runs (64 to 70 atoms): 144 to 316 s each on 16 vCPUs (AMD EPYC, Intel Xeon).", "searches for saddles and their ends with a learned potential, and not DFT (70 atoms): 9 s on one shared H100.", "rev-vdW-DF2 force constants of an adsorbate by finite differences in our DFT code (70 atoms): 794 s on 16 vCPUs (AMD EPYC)."]}